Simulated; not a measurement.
{"formula": "Pu2(SO4)3", "space_group": "C2/c", "property": "Bader charges", "method": {"name": "r²SCAN+U (U = 1 eV on Pu), with Bader's analysis of the density", "program": "our DFT code", "known_error": "In our tests on over 100 crystals, our DFT code's and VASP's mean charges of an element differed by 0.01 e in the median, and by about 0.3 e at most, in perchlorates, where our DFT code's match a calculation with all the electrons."}, "notes": ["A Bader charge is not an oxidation state: in a salt it's usually smaller, and in an alloy it also counts how the atoms share the space.", "Our own script averages the atoms' charges, and gives any maximum of the density on a bond between two like atoms of a non-metal or metalloid to those atoms.", "The values leave out spin–orbit coupling.", "The remaining notes are on the crystal's structure and ground state.", "An order of f orbitals can distort a crystal far more here than it really does.", "With spin–orbit coupling a gap in r²SCAN+U is usually too narrow, so it needn't be nearer the real one than the gap without.", "r²SCAN+U can choose the wrong magnetic order, or give one to a crystal that really has none."], "caution": "The crystal's structure or ground state is in some doubt; see the notes after the results.", "structure": {"cell": {"a": 16.438, "b": 9.534, "c": 9.736, "beta": 124.35}, "sites": [["Pu", "8f", 0.1114, 0.2475, 0.0706], ["S", "4e", 0, 0.0403, 0.25], ["S", "8f", 0.1424, 0.3903, 0.754], ["O", "8f", 0.0516, 0.315, 0.6294], ["O", "8f", 0.0632, 0.1296, 0.2237], ["O", "8f", 0.0635, 0.0485, 0.8976], ["O", "8f", 0.1317, 0.4592, 0.2133], ["O", "8f", 0.1617, 0.3721, 0.9207], ["O", "8f", 0.2256, 0.3324, 0.7535]], "relaxed_in": "r²SCAN+U (U = 1 eV on Pu)", "starting_structure": "a guess, made by putting other elements into another crystal's structure, and relaxing or resizing it with learned potentials"}, "values": {"mean_charges_e": {"Pu": 2.35, "S": 4.14, "O": -1.43}, "mean_basin_volumes_Å3": {"Pu": 19.5, "S": 3.5, "O": 17.7}}, "ground_state": {"method": "r²SCAN+U", "program": "our DFT code", "energy_above_hull_meV_per_atom": 0, "magnetic_order": "ferromagnetic", "kind_of_order_is_decided_in_this_method": false}, "notes_on_the_results": {"notes": ["The basins leave out 17% of the cell, where the density is under 0.001 electrons per bohr³.", "The remaining notes are on the crystal's structure and ground state.", "The crystal's relaxation began in space group R-3c with 34 atoms in the primitive cell, and didn't keep that symmetry.", "The ground state's moments on plutonium are the spins alone, without the orbital moments that spin–orbit coupling brings. The real moments on plutonium, and their order, may be quite different, or they may vanish.", "The magnetic order is undecided, since the lowest states are too close to rank with confidence."]}, "run_times": {"this_property": ["Our DFT code, r²SCAN+U single point with Bader charges (34 atoms, 4×4×4 k-mesh, spin-polarised): 2.3 min on 16 vCPUs (Intel Xeon)."]}}